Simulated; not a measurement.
{"formula": "TiCo3", "space_group": "Pm-3m", "property": "orbital make-up of the electronic states", "method": {"name": "r²SCAN, with Löwdin's projections of the states", "program": "our DFT code", "known_error": "In our tests on 61 crystals, our DFT code and VASP agreed within 0.05 eV on a centre and 1 point on a share nine times in ten, but another choice of orbitals often changes a share by 10 to 60% of itself, and typically moves a centre by 0.1 eV, or by 0.3 for an early metal's d and 0.7 for a metal's p."}, "notes": ["Our DFT code projects the states on free atoms' orbitals, made orthogonal by Löwdin's method, and our own script averages over energy, so counts and shares are approximate.", "A shell's centre is the mean energy of the middle 80% of its filled states, over all its element's atoms, and its marks are the means around their 10% and 90% points. Its count includes its share of the bonds, so a formally empty shell has one too.", "Energies are from the Fermi level, and states are counted down to −12 eV, or −17 for Ti 3d. A shell may have gaps between its marks, so its centre is a mean and needn't be a level. Weight in a distant band can pull a mark far out, and the centre too.", "Densities of states are of both spins, and are converged to about 5%, except beside narrow peaks and in dips. Those at the Fermi level are averaged over about 0.1 eV, so beside a steep edge they take in its tail.", "The rest of the states lies in shells that aren't named, such as most elements' outer s, or in no orbital, as between the atoms. Most metals' empty p shells aren't projected on, so their neighbours' counts and shares take in part of that weight.", "The remaining notes are on the crystal's structure and ground state.", "r²SCAN puts the magnetic metals Cr, Fe and Co too low in energy beside many of their compounds, so one that has been made can seem unstable, most of all where that element is among its competing phases.", "r²SCAN can give a metal moments that are too large, or that the real one lacks, and can choose the wrong order."], "caution": "The crystal's structure or ground state is in some doubt; see the notes after the results.", "values": {"filled_shells": {"Ti 3d": {"electrons_per_atom": 3.0, "centre_eV": -2.72, "lower_mark_eV": -4.7, "upper_mark_eV": -0.8}, "Co 3d": {"electrons_per_atom": 7.8, "centre_eV": -2.46, "lower_mark_eV": -4.2, "upper_mark_eV": -0.8}}, "states_at_the_fermi_level_per_eV_per_atom": 0.85, "mean_states_per_eV_per_atom_in_ranges_from_the_fermi_level": {"−1.5 to 0 eV": 1.15, "−0.3 to 0 eV": 0.68, "0 to 0.3 eV": 0.89, "0 to 1.5 eV": 1.01}, "shares_at_the_fermi_level_percent": {"Co 3d": 87, "Ti 3d": 7, "the rest": 6}, "states_at_the_fermi_level_per_eV_per_atom_of_its_element": {"Ti 3d": 0.23, "Co 3d": 0.99}}, "structure": {"cell": {"a": 3.587}, "sites": [["Ti", "1a", 0, 0, 0], ["Co", "3c", 0, 0.5, 0.5]], "relaxed_in": "r²SCAN", "starting_structure": "a measured one from the Crystallography Open Database"}, "ground_state": {"method": "r²SCAN", "program": "our DFT code", "energy_above_hull_meV_per_atom": 44, "magnetic_order": "ferrimagnetic"}, "notes_on_the_results": {"notes": ["Within 1.5 eV of the Fermi level the density of states, per eV and atom and averaged over about 0.1 eV, is highest (1.85) at −1.15 eV. Within 1.5 eV of the Fermi level it is lowest (0.53) at −0.35 eV.", "The remaining notes are on the crystal's structure and ground state.", "Learned potentials relaxed some other structures of this formula and put them higher, and DFT didn't calculate them, so one may still be lower."]}, "run_times": {"this_property": ["Our DFT code, r²SCAN single point with density of states (4 atoms, 10×10×10 k-mesh, 18×18×18 k-mesh for the density of states, spin-polarised): 14 s on 4 vCPUs (AMD EPYC)."]}}